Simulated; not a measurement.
{"formula": "Co5Ni", "space_group": "Cm", "property": "orbital make-up of the electronic states", "method": {"name": "r²SCAN, with Löwdin's projections of the states", "program": "our DFT code", "known_error": "In our tests on 61 crystals, our DFT code and VASP agreed within 0.05 eV on a centre and 1 point on a share nine times in ten, but another choice of orbitals often changes a share by 10 to 60% of itself, and typically moves a centre by 0.1 eV, or by 0.3 for an early metal's d and 0.7 for a metal's p."}, "notes": ["Our DFT code projects the states on free atoms' orbitals, made orthogonal by Löwdin's method, and our own script averages over energy, so counts and shares are approximate.", "A shell's centre is the mean energy of the middle 80% of its filled states, over all its element's atoms, and its marks are the means around their 10% and 90% points. Its count includes its share of the bonds, so a formally empty shell has one too.", "Energies are from the Fermi level, and states are counted down to −12 eV. A shell may have gaps between its marks, so its centre is a mean and needn't be a level. Weight in a distant band can pull a mark far out, and the centre too.", "Densities of states are of both spins, and are converged to about 5%, except beside narrow peaks and in dips. Those at the Fermi level are averaged over about 0.1 eV, so beside a steep edge they take in its tail.", "The rest of the states lies in shells that aren't named, such as most elements' outer s, or in no orbital, as between the atoms. Most metals' empty p shells aren't projected on, so their neighbours' counts and shares take in part of that weight.", "The remaining notes are on the crystal's structure and ground state.", "r²SCAN puts the magnetic metals Cr, Fe and Co too low in energy beside many of their compounds, so one that has been made can seem unstable, most of all where that element is among its competing phases.", "r²SCAN can give a metal moments that are too large, or that the real one lacks, and can choose the wrong order."], "structure": {"cell": {"a": 9.095, "b": 2.463, "c": 5.887, "beta": 104.75}, "sites": [["Co", "2a", 0, 0, 0], ["Co", "2a", 0.0569, 0, 0.6142], ["Co", "2a", 0.332, 0, 0.6663], ["Co", "2a", 0.3876, 0, 0.2827], ["Co", "2a", 0.6657, 0, 0.3328], ["Ni", "2a", 0.7233, 0, 0.9468]], "relaxed_in": "r²SCAN", "starting_structure": "a calculated one from the Alexandria database"}, "values": {"filled_shells": {"Co 3d": {"electrons_per_atom": 7.8, "centre_eV": -2.8, "lower_mark_eV": -5.0, "upper_mark_eV": -0.9}, "Ni 3d": {"electrons_per_atom": 8.8, "centre_eV": -2.54, "lower_mark_eV": -4.6, "upper_mark_eV": -1.1}}, "states_at_the_fermi_level_per_eV_per_atom": 0.78, "mean_states_per_eV_per_atom_in_ranges_from_the_fermi_level": {"−1.5 to 0 eV": 1.23, "−0.3 to 0 eV": 0.74, "0 to 0.3 eV": 0.82, "0 to 1.5 eV": 1.13}, "shares_at_the_fermi_level_percent": {"Co 3d": 76, "Ni 3d": 11, "the rest": 12}, "states_at_the_fermi_level_per_eV_per_atom_of_its_element": {"Co 3d": 0.72, "Ni 3d": 0.53}}, "ground_state": {"method": "r²SCAN", "program": "our DFT code", "energy_above_hull_meV_per_atom": 27, "magnetic_order": "ferromagnetic"}, "notes_on_the_results": {"notes": ["Within 1.5 eV of the Fermi level the density of states, per eV and atom and averaged over about 0.1 eV, is highest (3.14) at the lower end of that range. Within 1.5 eV of the Fermi level it is lowest (0.65) at the upper end of that range."]}, "run_times": {"this_property": ["Our DFT code, r²SCAN single point with density of states (6 atoms, 1,350 k-points, 8,748-point k-mesh for the density of states, spin-polarised): 3.2 min on 16 vCPUs (AMD EPYC)."]}}